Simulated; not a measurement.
{"formula": "Ag2HfF6", "space_group": "P-62m", "property": "Raman spectrum", "method": {"name": "harmonic modes at Γ, from force constants, Born charges and Raman tensors by perturbation theory in r²SCAN, with Placzek's formula for a powder's areas at 532 nm and 300 K, off resonance", "program": "The DFT code, with our own scripts for the modes, their symmetries and their areas", "known_error": "In our tests on 40 insulators, half of 110 measured Raman lines were met within 1.4%, and nine in ten within 7%; the line of largest area was the one that is measured strongest in 8 of 10 crystals (whose spectra we took from memory), and no efficiency was set against a measured one."}, "notes": ["Strongest means of largest area. Widths aren't calculated, and a narrow line may stand taller.", "Only a few kinds of bond are examined in naming a mode's motion, so it may also stretch others.", "Polar modes are given at their transverse frequencies, with only the Raman area that is scattered within about 15 cm⁻¹ of those. Their longitudinal and oblique waves scatter at other frequencies, and are left out of the lines, the total and the shares.", "Stability away from Γ wasn't calculated.", "The values leave out spin–orbit coupling.", "The remaining notes are on the crystal's structure and ground state.", "r²SCAN puts Cu's and Ag's filled d levels too high, so such a compound's gap is typically 1 to 2 eV too narrow, and can close.", "With spin–orbit coupling a gap in r²SCAN is usually too narrow, so it needn't be nearer the real one than the gap without."], "caution": "Some of these results are doubtful; see the notes after them.", "values": {"lines_allowed_by_symmetry": 10, "strongest_line_cm-1": 510, "strongest_line_percent_of_area": 32, "strongest_line_efficiency_1e-9_per_cm_per_sr": 25, "total_efficiency_1e-9_per_cm_per_sr": 80, "lines": [{"frequency_cm-1": 108, "symmetry": "E′", "area_percent_of_strongest": 2, "kinetic_energy_and_motion": "Ag 99%"}, {"frequency_cm-1": 135, "symmetry": "E′", "area_percent_of_strongest": 11, "kinetic_energy_and_motion": "Ag 57%, Hf 27%, F 16%"}, {"frequency_cm-1": 220, "symmetry": "E′", "area_percent_of_strongest": 47, "kinetic_energy_and_motion": "F 96%"}, {"frequency_cm-1": 228, "symmetry": "E″", "area_percent_of_strongest": "<1", "kinetic_energy_and_motion": "F 100%"}, {"frequency_cm-1": 296, "symmetry": "E′", "area_percent_of_strongest": 1, "kinetic_energy_and_motion": "F 75%, Hf 25%; stretches Hf–F"}, {"frequency_cm-1": 350, "symmetry": "E″", "area_percent_of_strongest": 82, "kinetic_energy_and_motion": "F 100%; stretches Hf–F"}, {"frequency_cm-1": 357, "symmetry": "E′", "area_percent_of_strongest": "<1", "kinetic_energy_and_motion": "F 91%; stretches Hf–F"}, {"frequency_cm-1": 392, "symmetry": "A1′", "area_percent_of_strongest": 42, "kinetic_energy_and_motion": "F 100%; stretches Hf–F"}, {"frequency_cm-1": 424, "symmetry": "E′", "area_percent_of_strongest": 31, "kinetic_energy_and_motion": "F 98%"}, {"frequency_cm-1": 510, "symmetry": "A1′", "area_percent_of_strongest": 100, "kinetic_energy_and_motion": "F 100%; stretches Hf–F"}], "optical_modes_by_where_symmetry_allows_them": {"Raman": "2A1′ + 2E″", "infrared": "3A2″", "Raman and infrared": "6E′", "neither Raman nor infrared": "A1″ + 2A2′"}, "mean_electronic_permittivity": 2.99}, "structure": {"cell": {"a": 6.143, "c": 3.411}, "sites": [["Ag", "2c", "1/3", "2/3", 0], ["Hf", "1b", 0, 0, 0.5], ["F", "3f", 0.2279, 0, 0], ["F", "3g", 0.664, 0, 0.5]], "relaxed_in": "r²SCAN", "starting_structure": "a calculated one, made by putting other elements into a structure from the Materials Project or the Crystallography Open Database and relaxing it with the learned potential PET-OMat"}, "ground_state": {"method": "r²SCAN", "program": "dft", "energy_above_hull_meV_per_atom": 15, "magnetic_order": "none"}, "notes_on_the_results": {"notes": ["The line at 350 cm⁻¹ is 82% as strong as the strongest, so a small error could make them change places.", "In the vibration at 510 cm⁻¹, with the largest move of an atom taken as 0.1 Å, the first-order changes of length include +0.06 to +0.07 Å for Hf–F (2.06 to 2.21 Å long).", "For the three strongest lines, the sites with at least 15% of the kinetic energy are: F1 (67%) and F2 (33%) in the A1′ line at 510 cm⁻¹; F1 (64%) and F2 (36%) in the E″ line at 350 cm⁻¹; F2 (79%) and F1 (17%) in the E′ line at 220 cm⁻¹. An element's sites are numbered in the structure's order.", "The remaining notes are on the crystal's structure and ground state.", "The crystal lies 15 meV per atom above another structure of this formula, one built by analogy with a form of K₂HfF₆, in space group C2/c."]}, "run_times": {"this_property": ["r²SCAN DFPT Γ-point phonons, permittivity and Born charges with their ground state (9 atoms, 112 k-points, further k-points of its own for the field's response): 44 s on 4 vCPUs (AMD EPYC).", "r²SCAN DFPT Raman tensors and χ⁽²⁾ with their ground state (9 atoms, 45 k-points, 112-point k-mesh for the density and further k-points of its own for the field's response): 26 s on 16 vCPUs (AMD EPYC).", "Together these used 9.9 vCPU-minutes."]}}